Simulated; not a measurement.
{"formula": "BaCrV2O8", "space_group": "P-3m1", "property": "effective masses", "method": {"name": "r²SCAN+U without spin–orbit coupling or phonons, as the bare bands' conductivity masses, averaged over each edge's carriers at 300 K", "program": "The DFT code and BoltzTraP2 26.3.1"}, "notes": ["A carrier's mass is the harmonic mean over directions.", "The distance to the next band is the least at one k-point, among the states within 0.1 eV of the edge.", "The masses are averaged over magnetic domains.", "The moments are held in their order, which a real crystal may have lost at 300 K. Another order, even of nearly the same energy, can halve or double a heavy mass.", "Values are capped at 50 mₑ. A heavier mass is only rough, and the interpolation's noise can make it far too light.", "These masses can depend strongly on the U, and with the same U two codes differed by a quarter in one of our tests. Real carriers in such a crystal may hop as small polarons, which are left out.", "The remaining notes are on the crystal's structure and ground state.", "r²SCAN+U can choose the wrong magnetic order, or give one to a crystal that really has none."], "caution": "Some of these results are doubtful; see the notes after them.", "values": {"electron_mass_mₑ": "over 50", "electron_masses_by_direction_mₑ": {"in the ab plane": "over 50", "along c": "over 50"}, "electron_density_of_states_mass_mₑ": 23, "effective_density_of_conduction_states_at_300_K_per_cm3": 2.8e+21, "distance_to_the_next_conduction_band_of_its_spin_eV": 1.41, "hole_mass_mₑ": 5.1, "hole_masses_by_direction_mₑ": {"in the ab plane": 3.5, "along c": "over 50"}, "hole_density_of_states_mass_mₑ": 11, "effective_density_of_valence_states_at_300_K_per_cm3": 9.4e+20, "distance_to_the_next_valence_band_of_its_spin_eV": 0.13}, "structure": {"cell": {"a": 5.452, "c": 7.039}, "sites": [["Ba", "1a", 0, 0, 0], ["Cr", "1b", 0, 0, 0.5], ["V", "2d", "1/3", "2/3", 0.2662], ["O", "2d", "1/3", "2/3", 0.032], ["O", "6i", 0.1588, 0.8412, 0.3379]], "relaxed_in": "r²SCAN+U (U = 1 eV on Cr and 1 eV on V)", "starting_structure": "a calculated one from the Alexandria database"}, "ground_state": {"method": "r²SCAN+U", "program": "dft", "energy_above_hull_meV_per_atom": 53, "magnetic_order": "antiferromagnetic"}, "notes_on_the_results": {"notes": ["Electrons: 90 mₑ in the ab plane and 61 along c, with a harmonic mean of 78. Their density-of-states mass, with all bands and valleys, is 23.0 mₑ. At the edge's own wavevector, the next band of its spin lies 1.49 eV higher. Among the states within 0.1 eV of the edge, that vertical distance falls to about 1.41 eV.", "Holes: 3.45 mₑ in the ab plane and 390 along c, with a harmonic mean of 5.15. Their density-of-states mass, with all bands and valleys, is 11.2 mₑ. At the edge's own wavevector, the next band of its spin lies 0.29 eV lower. Among the states within 0.1 eV of the edge, that vertical distance falls to about 0.13 eV.", "The gap of these bands, 0.77 eV, is well under HSE06's, 2.32, but HSE06 can overstate the gaps of such compounds, so either may be the nearer.", "The magnetic cell is twice as large as the crystal's primitive cell. That folds the bands, so the next band can be the same one, brought from another wavevector.", "The remaining notes are on the crystal's structure and ground state.", "In our tests on oxides of tetravalent or pentavalent Cr, so narrow a gap in r²SCAN with a U was typically a quarter of HSE06's. So it may be several times too narrow, though the only one that we could set against measurement was too wide."], "on_the_method": {"known_error": "We have no test on magnets or on bands as narrow as its electrons' and holes', whose masses depend strongly on the functional and the U, and whose real carriers often hop as small polarons."}}, "run_times": {"this_property": ["r²SCAN+U single point with band energies, 6 runs (24 atoms, 144 k-points, spin-polarised): from 26 s (bands at 2 k-points) to 1.9 min (bands at 320 k-points) on 16 vCPUs (AMD EPYC), summing to 7.3 min.", "BoltzTraP2, band interpolation and Boltzmann transport (24 atoms, 8 bands, 558 irreducible k-points): 6 s on 4 vCPUs (AMD EPYC).", "Together these used 2.0 vCPU-hours."]}}